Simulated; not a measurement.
{"formula": "BaTa2O6", "space_group": "P-31m", "property": "vacancy", "of": {"defect": "Ta vacancy", "charge": 0}, "method": {"name": "r²SCAN supercell, relaxed in a fixed cell", "program": "dft", "known_error": "In 25 pure metals the vacancy's energy was 0.3 eV from the measured one on average and up to 1.1 eV off, and five vacancies other than O's in compounds with a gap were 0.2 to 1.1 eV too low; no alloy or metallic compound was checked, and of magnetic compounds only two oxides, whose O vacancies were 0.3 and 0.9 eV too high."}, "notes": ["It is in a supercell of 72 atoms that repeats every 10.7 Å.", "In the compound the chemical potential of Ta is at most its element's, and wherever it is lower, the vacancy costs less by as much.", "Only the neutral defect was calculated, though in a crystal with a gap a charged one may cost less.", "The values leave out spin–orbit coupling.", "The remaining notes are on the crystal's structure and ground state.", "In a wide-gap oxide of Ti, V, Nb, Ta, Mo or W, the gap in r²SCAN is typically 0 to 15% below the measured edge of absorption, by our tests."], "caution": "Some of these results are doubtful; see the notes after them.", "structure": {"cell": {"a": 5.351, "c": 5.679}, "sites": [["Ba", "1a", 0, 0, 0], ["Ta", "2d", "1/3", "2/3", 0.5], ["O", "6k", 0.3953, 0, 0.303]], "relaxed_in": "r²SCAN", "starting_structure": "a calculated one from the Alexandria database"}, "values": {"formation_energy_with_its_atom_put_in_its_element_eV": 15.11, "the_same_with_no_atom_moved_eV": 18.78, "element_as": "bcc Ta (space group Im-3m)", "change_of_net_moment_muB": 1.0}, "ground_state": {"method": "r²SCAN", "program": "dft", "energy_above_hull_meV_per_atom": 17, "magnetic_order": "none"}, "notes_on_the_results": {"notes": ["Relaxing moves the nearest atoms: 6 O by between 0.90 Å inwards and 0.24 Å outwards. That counts only the distance from the site, and the whole move is up to 1.83 Å. The distances that shorten by 0.4 Å or more, to under 3.6 Å, are 2 O–O from 2.85 to 1.35 Å, 2 Ba–O from 3.67 to 3.18 Å, 1 Ba–O from 4.98 to 3.51 Å, 1 O–Ta from 3.91 to 3.20 Å, 1 O–Ta from 4.61 to 3.24 Å, 1 O–O from 2.85 to 2.23 Å and 2 more, which may include new bonds.", "The crystal's gap in r²SCAN is 4.86 eV, and the vacancy leaves 1.0 empty states in it, about 1.4 eV above the valence band.", "Many real oxides, nitrides and halides trap a hole on one or two anions beside a cation's vacancy, and a functional without exact exchange tends to spread it. So such a vacancy's empty levels may lie much deeper in the gap, and nothing here shows that it is a shallow acceptor.", "A learned potential (PET-OMat) gave DFT its first guess. It also pushed the atoms around this vacancy to look for other minima, and the lowest that it reached in that way led DFT to the form that counts. Such a search can miss a still lower one. Seven further starting structures for DFT had a new bond or two between the vacancy's anions, or one anion moved into the empty site. Those gave no clearly lower form. Also relaxed: the same site from a starting structure with bonded anions, 0.46 eV higher (its largest move is O's 2.22 Å, its shortest new contact is O–O at 1.32 Å and its highest filled level lies about 1.1 eV above the valence band); the same site from a starting structure with bonded anions, 0.80 eV higher (its largest move is O's 1.59 Å and its shortest new contact is O–O at 1.19 Å); the same site from a starting structure with an anion in the empty site, 1.17 eV higher (its largest move is O's 1.46 Å, its shortest new contact is O–O at 1.28 Å and its highest filled level lies about 0.7 eV above the valence band); the same site from a starting structure with bonded anions, 1.21 eV higher; the same site from a starting structure with bonded anions, 1.51 eV higher; the same site from a starting structure with bonded anions, 1.64 eV higher; the same site from the undistorted crystal, 4.31 eV higher.", "The remaining notes are on the crystal's structure and ground state.", "The crystal lies 17 meV per atom above another structure of this formula, one built by analogy with a form of BaNb₂O₆, in space group Pbam."]}, "run_times": {"this_property": ["The learned potential PET-OMat, relaxations of a supercell with a vacancy (71 atoms, 1 defect position): 1.8 min on 16 vCPUs (AMD EPYC).", "r²SCAN relaxation in a fixed cell, 19 runs (2×2×2 k-mesh): from 24 s (71 atoms, 9 steps) to 2.4 min (71 atoms, spin-polarised, 13 steps) on 16 vCPUs (AMD EPYC), summing to 22 min.", "r²SCAN single point, 20 runs (71 atoms, spin-polarised): from 20 s (2×2×2 k-mesh) to 2.2 min (3×3×3 k-mesh) on 16 vCPUs (AMD EPYC), summing to 13 min.", "r²SCAN single point (9 atoms, 6×6×6 k-mesh): 4 s on 4 vCPUs (AMD EPYC).", "Together these used 9.9 vCPU-hours.", "Its runs, timed or not, include those on the perfect crystal, but not any shared ones behind its element's energy."]}}